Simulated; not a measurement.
{"material": "amorphous SiO₂/largely crystalline HfO₂ with an oxide layer of 50% Ca and 50% Sm", "family": "dipole layers between amorphous silica and largely crystalline hafnia", "design": {"dopant": "Sm", "codopant": "Ca", "share": 50}, "added_cations_1e14_per_cm2": {"Ca": 3.63, "Sm": 3.63}, "method": "Learned potentials made this structure. NEP89 quenched the two films, and PET-MAD relaxed them, and then, with every mass set to 25 u, melted the middle of the stack at 5000 K, held it at 3200 K for 4.5 ps, cooled it to 1400 K in 9 ps and then to 100 K, and relaxed it. r²SCAN in our DFT code at 500 eV (PAW, Γ point, dipole correction) then relaxed it for up to 12 steps, towards 0.12 eV/Å. Atoms tagged 0 stayed where the potentials put them, and those tagged 2 moved as one body. The undoped stacks' and crystalline oxides' values were calculated beforehand in our DFT code, with the same PAW files. A threshold shift is the vacuum step of a blank, which is the same stack with a layer of HfO₂, less this stack's. The learned potential is poor for open 4f shells, so it melted Y in place of Sm, and only the DFT relaxation tells the two apart. There Sm is trivalent, with its 4f electrons held in the core, so their levels are left out of the gap.", "check_against_measurements": "This method missed its check: for six elements, differences between mean shifts were 0.32 V off, where 0.25 was allowed and predicting no change gives 0.44. That supports a large change's direction, and not its size. The other quantities are unchecked. No measured shift was compared for Ca. No measured shift was compared for Sm.", "limits": "There is no silicon channel, gate metal or fixed charge, and the layer was put at the interface by hand. The potentials have no explicit long-range electrostatics. PET-MAD's energies favour large dipoles more than r²SCAN's do, so it probably exaggerates differences between layers. The slab's free faces can set its gap. The melt's height is fixed by an assumed volume for each oxide, which the added thickness mostly repeats.", "note": "This is one small glass. Its step scatters from glass to glass by 0.6 to 1.2 V, depending on the layer, so only the mean of many is a prediction. A state's shares are as our DFT code divides it among the atoms, and another division would give other shares.", "caution": "Some of these results are doubtful; see the notes after them.", "zero_of_the_shifts": "The blank only adds HfO₂ to HfO₂, which should shift nothing, yet its vacuum step lies 0.26 ± 0.05 V from that of the stack with no layer, for an unknown cause. So the zero of these shifts is unsure by about that much, and those from the blank were mostly more negative than the measured ones.", "threshold_shift_of_all_cells_V": {"mean": -0.645, "standard_error": 0.078, "cells": 128, "mean_from_the_stack_with_no_layer": -0.38}, "r2SCAN": {"vacuum_step_hafnia_less_silica_eV": 0.555, "slab_gap_eV": 3.069, "highest_filled_state_shares": {"Si": 0.01, "O": 0.92, "Hf": 0.01, "Sm": 0.05, "Ca": 0.02}, "lowest_empty_state_shares": {"Si": 0.31, "O": 0.66, "Hf": 0.0, "Sm": 0.0, "Ca": 0.03}, "threshold_shift_V": -2.577, "largest_force_left_eV_per_angstrom": 0.116, "dopants": {"Ca": {"effective_coordination_number": 4.36, "oxygen_bond_angstrom": 2.309, "share_of_its_oxygens_on_Si": 0.57, "share_of_its_oxygens_on_Hf": 0.36}, "Sm": {"effective_coordination_number": 4.97, "oxygen_bond_angstrom": 2.298, "share_of_its_oxygens_on_Si": 0.42, "share_of_its_oxygens_on_Hf": 0.58}}, "Si_O_Si_bridges": 42, "oxygens_on_one_Si": 12, "O_O_bonds": 0}, "structure_from_the_learned_potentials": {"cell_angstrom": [10.5, 10.5, 29.0], "elements": "Si O Si O Si O Si Si O O O Si O Si O O O Si O O O O Si O Si O O O O Si O O O O O O Si Si Si Si Si O O O O O Si O O O O O O O O O Si O O O Si Si O O O Si O Si O O Si Si O O Hf Hf O O Hf O Hf O O O O Hf Hf O Hf O Hf O O Hf O O O O O Hf O Hf O O O O Hf O O O O Hf O O Hf O O Hf Hf O O Hf O Hf Hf O Hf O O O Hf O O O Hf O O O O O O Hf Hf O Sm O Sm O O Ca O Ca Sm O O Ca O O Ca O Sm O", "tags": "010100001111110111111101100110010010111010000111100000100001010011010010121221122121122112221112211121211111221211112211122212121221221222121222111111111111111111", "positions_angstrom": [[3.743, 9.258, 7.285], [5.694, 3.701, 13.687], [0.996, 9.025, 6.443], [3.573, 1.558, 10.856], [5.669, 6.847, 7.451], [3.729, 0.395, 7.498], [1.188, 6.043, 6.124], [9.689, 3.949, 5.893], [8.386, 9.157, 8.824], [3.998, 10.104, 12.524], [7.173, 5.284, 11.947], [8.627, 0.339, 9.047], [1.319, 7.526, 10.205], [1.416, 4.131, 10.742], [6.398, 7.084, 8.876], [8.255, 3.957, 14.052], [3.428, 4.59, 14.954], [7.211, 6.953, 12.136], [0.068, 4.508, 9.92], [9.728, 1.444, 12.909], [5.844, 7.741, 12.029], [0.968, 2.821, 11.524], [3.985, 4.706, 6.245], [7.392, 0.333, 13.014], [0.73, 2.055, 12.916], [5.349, 4.508, 5.32], [6.988, 3.467, 7.153], [8.738, 0.665, 10.616], [1.797, 0.799, 12.834], [10.188, 5.199, 8.558], [9.614, 4.097, 7.52], [5.77, 4.853, 16.148], [8.946, 6.193, 8.843], [3.477, 3.138, 6.484], [1.786, 5.385, 11.666], [4.702, 2.614, 8.566], [4.976, 4.882, 14.728], [9.728, 7.268, 13.831], [3.999, 2.92, 10.051], [4.295, 1.884, 7.181], [7.146, 3.952, 12.951], [2.595, 9.152, 6.136], [4.532, 5.652, 7.496], [8.241, 4.316, 5.187], [0.747, 9.041, 8.054], [2.614, 3.734, 9.732], [1.442, 6.976, 11.752], [10.485, 7.216, 12.386], [3.465, 8.113, 15.301], [8.18, 1.117, 6.149], [0.695, 7.567, 5.777], [9.844, 1.242, 8.158], [0.072, 10.287, 5.955], [0.232, 5.026, 5.306], [1.967, 10.024, 10.48], [2.716, 5.594, 5.72], [6.854, 4.629, 6.002], [5.634, 1.477, 6.369], [7.288, 1.22, 8.56], [5.192, 6.334, 14.069], [9.772, 1.103, 6.507], [8.339, 1.246, 12.117], [5.046, 8.304, 6.948], [3.22, 8.6, 8.678], [8.097, 7.494, 10.869], [7.998, 7.551, 9.284], [6.85, 6.189, 6.512], [1.771, 8.831, 9.376], [0.929, 5.877, 7.735], [10.278, 2.436, 5.709], [2.845, 0.321, 11.633], [7.044, 1.832, 7.064], [1.436, 6.229, 19.08], [3.107, 3.04, 21.8], [5.364, 4.684, 18.064], [1.858, 6.532, 23.386], [5.961, 4.786, 23.81], [6.983, 0.783, 15.874], [0.366, 8.07, 18.41], [0.711, 4.783, 23.813], [1.858, 3.034, 23.386], [1.073, 8.052, 16.654], [8.356, 3.034, 21.801], [7.136, 0.884, 18.961], [6.573, 3.034, 18.024], [9.77, 8.282, 22.282], [7.108, 3.034, 23.387], [10.241, 6.018, 14.696], [0.178, 4.769, 18.52], [0.714, 8.283, 23.807], [4.52, 8.286, 22.282], [5.635, 10.036, 21.997], [2.242, 0.949, 19.09], [4.411, 8.092, 13.413], [7.542, 2.715, 11.851], [0.713, 1.285, 23.809], [8.355, 6.537, 21.8], [4.0, 3.133, 17.917], [9.371, 4.686, 20.162], [3.574, 10.04, 19.597], [3.154, 4.788, 23.758], [4.979, 8.291, 16.663], [0.384, 6.531, 21.997], [0.985, 4.526, 16.709], [9.73, 9.815, 18.211], [9.638, 8.196, 20.235], [8.297, 9.924, 19.658], [5.573, 9.321, 14.6], [0.386, 3.035, 21.996], [3.105, 10.034, 21.799], [6.891, 5.084, 19.356], [9.771, 4.782, 22.283], [9.324, 3.179, 17.906], [4.372, 6.667, 17.895], [5.759, 1.306, 17.295], [1.257, 3.284, 19.272], [8.405, 1.288, 23.758], [1.857, 10.033, 23.384], [8.141, 6.63, 19.701], [9.382, 1.371, 20.129], [7.157, 8.309, 19.462], [9.771, 1.285, 22.283], [5.963, 1.284, 23.812], [7.107, 6.535, 23.385], [3.106, 2.792, 19.663], [3.155, 8.284, 23.757], [3.262, 6.758, 19.645], [3.155, 1.286, 23.752], [4.687, 9.968, 17.825], [8.402, 4.786, 23.755], [4.52, 4.786, 22.283], [4.072, 4.812, 19.979], [8.406, 8.285, 23.758], [8.355, 10.036, 21.801], [8.062, 2.939, 19.463], [5.634, 3.035, 21.998], [3.106, 6.535, 21.8], [5.964, 8.287, 23.809], [6.874, 8.124, 16.547], [0.382, 10.034, 21.997], [4.457, 8.277, 20.236], [4.523, 1.284, 22.281], [7.109, 10.035, 23.388], [5.634, 6.537, 21.995], [0.276, 1.322, 18.238], [9.876, 8.731, 14.511], [7.773, 9.355, 15.064], [9.456, 6.5, 18.165], [4.429, 1.499, 15.754], [1.953, 6.282, 15.539], [8.083, 7.285, 13.486], [1.354, 9.721, 15.241], [9.871, 3.915, 15.375], [0.946, 1.154, 16.263], [5.094, 3.765, 10.79], [2.556, 2.79, 15.959], [4.478, 1.313, 20.199], [2.568, 7.664, 12.649], [6.943, 3.978, 9.861], [2.152, 8.624, 19.262], [5.431, 0.922, 13.994], [0.925, 3.008, 14.164]]}, "structure_after_r2SCAN": {"cell_angstrom": [10.5, 10.5, 29.0], "elements": "Si O Si O Si O Si Si O O O Si O Si O O O Si O O O O Si O Si O O O O Si O O O O O O Si Si Si Si Si O O O O O Si O O O O O O O O O Si O O O Si Si O O O Si O Si O O Si Si O O Hf Hf O O Hf O Hf O O O O Hf Hf O Hf O Hf O O Hf O O O O O Hf O Hf O O O O Hf O O O O Hf O O Hf O O Hf Hf O O Hf O Hf Hf O Hf O O O Hf O O O Hf O O O O O O Hf Hf O Sm O Sm O O Ca O Ca Sm O O Ca O O Ca O Sm O", "tags": "010100001111110111111101100110010010111010000111100000100001010011010010121221122121122112221112211121211111221211112211122212121221221222121222111111111111111111", "positions_angstrom": [[3.743, 9.258, 7.285], [5.737, 3.61, 13.596], [0.996, 9.025, 6.443], [3.567, 1.487, 10.82], [5.669, 6.847, 7.451], [3.729, 0.395, 7.498], [1.188, 6.043, 6.124], [9.689, 3.949, 5.893], [8.379, 9.151, 8.773], [3.95, 9.982, 12.432], [7.133, 5.239, 11.787], [8.633, 0.322, 9.029], [1.338, 7.462, 10.165], [1.416, 4.058, 10.686], [6.398, 7.084, 8.876], [8.312, 3.992, 13.847], [3.477, 4.478, 14.858], [7.196, 6.898, 12.073], [0.062, 4.492, 9.908], [9.719, 1.466, 12.889], [5.837, 7.699, 11.935], [0.965, 2.737, 11.44], [3.985, 4.706, 6.245], [7.424, 0.266, 12.926], [0.743, 2.027, 12.87], [5.349, 4.508, 5.32], [6.988, 3.467, 7.153], [8.795, 0.621, 10.585], [1.784, 0.748, 12.792], [10.188, 5.199, 8.558], [9.614, 4.097, 7.52], [5.837, 4.764, 16.032], [8.946, 6.193, 8.843], [3.477, 3.138, 6.484], [1.882, 5.299, 11.578], [4.702, 2.614, 8.566], [5.016, 4.794, 14.632], [9.734, 7.12, 13.735], [3.957, 2.867, 10.045], [4.295, 1.884, 7.181], [7.152, 3.921, 12.819], [2.595, 9.152, 6.136], [4.532, 5.652, 7.496], [8.241, 4.316, 5.187], [0.747, 9.041, 8.054], [2.575, 3.636, 9.638], [1.446, 6.866, 11.704], [10.45, 6.968, 12.271], [3.501, 7.958, 15.225], [8.18, 1.117, 6.149], [0.695, 7.567, 5.777], [9.844, 1.242, 8.158], [0.072, 10.287, 5.955], [0.232, 5.026, 5.306], [1.905, 9.996, 10.448], [2.716, 5.594, 5.72], [6.854, 4.629, 6.002], [5.634, 1.477, 6.369], [7.288, 1.22, 8.56], [5.22, 6.22, 13.914], [9.772, 1.103, 6.507], [8.356, 1.214, 12.063], [5.046, 8.304, 6.948], [3.22, 8.6, 8.678], [8.108, 7.515, 10.849], [8.002, 7.551, 9.275], [6.85, 6.189, 6.512], [1.76, 8.789, 9.371], [0.929, 5.877, 7.735], [10.278, 2.436, 5.709], [2.815, 0.256, 11.592], [7.044, 1.832, 7.064], [1.495, 6.136, 18.974], [3.166, 2.923, 21.682], [5.432, 4.601, 17.966], [1.917, 6.415, 23.269], [6.02, 4.67, 23.692], [6.967, 0.809, 15.781], [0.412, 7.938, 18.288], [0.771, 4.666, 23.695], [1.918, 2.918, 23.268], [1.095, 7.973, 16.522], [8.415, 2.917, 21.683], [7.173, 0.74, 18.811], [6.633, 2.939, 17.96], [9.829, 8.165, 22.164], [7.167, 2.918, 23.269], [10.245, 5.924, 14.662], [0.26, 4.655, 18.447], [0.773, 8.166, 23.689], [4.58, 8.169, 22.164], [5.694, 9.919, 21.879], [2.388, 0.867, 18.85], [4.413, 8.001, 13.357], [7.529, 2.656, 11.738], [0.773, 1.168, 23.692], [8.414, 6.421, 21.682], [4.104, 3.021, 17.788], [9.423, 4.562, 20.048], [3.634, 9.924, 19.488], [3.214, 4.671, 23.641], [5.029, 8.191, 16.577], [0.443, 6.414, 21.879], [1.054, 4.404, 16.634], [9.722, 9.657, 18.054], [9.704, 8.092, 20.108], [8.325, 9.8, 19.543], [5.572, 9.23, 14.519], [0.445, 2.918, 21.878], [3.164, 9.917, 21.681], [6.945, 5.006, 19.247], [9.83, 4.666, 22.166], [9.375, 3.087, 17.799], [4.426, 6.559, 17.784], [5.744, 1.245, 17.246], [1.341, 3.177, 19.2], [8.464, 1.171, 23.64], [1.916, 9.916, 23.266], [8.211, 6.52, 19.594], [9.407, 1.248, 20.011], [7.208, 8.182, 19.363], [9.83, 1.168, 22.165], [6.022, 1.168, 23.694], [7.166, 6.419, 23.268], [3.197, 2.692, 19.543], [3.215, 8.168, 23.639], [3.323, 6.654, 19.534], [3.214, 1.17, 23.634], [4.765, 9.85, 17.735], [8.461, 4.669, 23.637], [4.58, 4.669, 22.165], [4.144, 4.701, 19.846], [8.465, 8.168, 23.641], [8.414, 9.919, 21.683], [8.129, 2.836, 19.376], [5.694, 2.918, 21.88], [3.165, 6.418, 21.682], [6.023, 8.171, 23.691], [6.913, 7.998, 16.44], [0.441, 9.917, 21.879], [4.512, 8.164, 20.115], [4.582, 1.168, 22.163], [7.168, 9.918, 23.27], [5.694, 6.42, 21.877], [0.332, 1.178, 18.089], [9.953, 8.619, 14.307], [7.853, 9.332, 15.006], [9.524, 6.365, 18.05], [4.367, 1.337, 15.709], [1.961, 6.155, 15.452], [8.081, 7.149, 13.423], [1.404, 9.597, 15.072], [9.814, 3.728, 15.374], [0.882, 1.069, 16.002], [5.02, 3.73, 10.804], [2.574, 2.695, 15.866], [4.547, 1.2, 20.078], [2.508, 7.598, 12.637], [6.841, 3.919, 9.805], [2.208, 8.527, 19.122], [5.396, 0.92, 13.882], [0.999, 3.027, 14.058]]}, "notes_on_the_results": {"known_limit": "Where our DFT code holds a lanthanide's 4f shell in the core, it uses pslibrary's PAW files with an added f projector. That projector was set by agreement with VASP, so a repeat in VASP isn't wholly independent. "}, "run_times": ["melt and quench of 2 cells with the learned potential PET-MAD, 64 runs (162 atoms): 2,143 to 5,808 s each on 4 vCPUs (AMD EPYC, Intel Xeon).", "r²SCAN relaxation in our DFT code, 128 runs (162 atoms): 126 to 911 s each on 16 vCPUs (AMD EPYC, Intel Xeon).", "HSE06 single point in our DFT code, 4 runs (162 atoms): 661 to 1,191 s each on 16 vCPUs (AMD EPYC, Intel Xeon)."]}